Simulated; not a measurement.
{"formula": "Mn2CoGe", "space_group": "Imm2", "property": "lattice thermal conductivity", "of": {"temperature_K": 600}, "method": {"name": "the phonons' Boltzmann equation with three-phonon, four-phonon and isotope scattering but none by electrons or spins, and wave-like tunnelling between branches, on forces from r²SCAN", "program": "The DFT code, phono3py 4.13 and FourPhonon 1.3, with our own scripts for the force constants", "known_error": "In our test on six metals, against the lattice's part in published calculations that have the electrons' scattering, three came within 15% and three were about 2 to 4 times too high, and four carbides and nitrides that we checked for their high values were 4 to 9 times too high."}, "notes": ["The crystal is taken as perfectly ordered, and any mixing of its elements on one kind of site, as in a solid solution, would usually lower the conductivity, and greatly if their masses differ widely.", "The conductivity is a mean over directions, for the perfect lattice as it is at 0 K, whether or not that survives to this temperature.", "The force constants were fitted to the forces in 140 randomly displaced supercells, without the long-range forces of Born charges, which need a gap.", "The forces are those of the antiferromagnetic state that was calculated, at 0 K. Heat that the spins carry is left out, and so is their scattering of phonons. That scattering would lower the lattice's part, above all where the spins are disordered.", "In r²SCAN the crystal has no gap, or one of under 0.1 eV. Heat that electrons carry, which is most of a good metal's, is left out, and so is their scattering of phonons. In our test, InAs, InSb and black phosphorus, whose calculated gaps are under 0.1 eV, came within 13% of their measured conductivities. Cu, TiC and θ-TaN came within 15% of the lattice's part in published calculations that have that scattering, but W was 4 times as high. Al was about 2 to 3.5 times as high as published even without it. TiN, HfN, TaC and NbC, which were checked for their high values, were 4 to 9 times as high as published lattice parts.", "The strongest bonds set the cubic forces' share, which says little of a loosely held atom.", "The carriers' medians are weighted by the heat that each mode carries, and that of the free path needn't be the product of the other two. These medians follow whichever modes still carry the heat, so more scattering can raise them.", "Branches are counted from the lowest at each wavevector.", "The phonons' mesh has 3,570 wavevectors, and a listed mode's share of the heat is that of all its equivalent wavevectors together. The modes nearest Γ also stand for the longer waves that the mesh misses, so their shares, and those of the lowest frequencies, depend on the mesh.", "Tunnelling between branches is in the conductivity, and is left out of the shares of the heat and of the medians. Tunnelling isn't calculated again for any figure in grains, with one isotope or without four-phonon scattering.", "The grains' walls are taken to scatter every phonon.", "The heat capacity and the diffusivity too are the vibrations' alone.", "The supercells' electrons are smeared by 0.2 eV, which weakens any anomaly that comes from the Fermi surface.", "Wavevectors q are in the reciprocal axes of the conventional cell.", "The remaining notes are on the crystal's structure and ground state.", "r²SCAN puts the magnetic metals Cr, Fe and Co too low in energy beside many of their compounds, so one that has been made can seem unstable, most of all where that element is among its competing phases.", "r²SCAN can give a metal moments that are too large, or that the real one lacks, and can choose the wrong order.", "r²SCAN's large moments on Mn made several metals' volumes over 5% too large in our tests."], "caution": "The crystal's structure or ground state is in some doubt; see the notes after the results.", "values": {"conductivity_W_per_m_K": 3.3, "conductivity_by_axis_W_per_m_K": {"a": 3.6, "b": 3.5, "c": 2.8}, "isotopically_pure_conductivity_W_per_m_K": 3.3, "conductivity_in_100_nm_grains_W_per_m_K": 3.0, "lattice_thermal_diffusivity_mm2_per_s": 1.1, "isochoric_heat_capacity_MJ_per_m3_K": 3.11, "heat_carriers": {"median_free_path_nm": 3.4, "median_speed_km_per_s": 2.7, "median_lifetime_ps": 1.2, "percent_of_heat_capacity_that_carries_half_the_heat": 4.9}, "frequency_below_which_heat_is_carried_cm-1": {"50%": 99, "90%": 201}, "percent_of_heat_by_frequency_cm-1": {"0 to 25": 5, "25 to 50": 14, "50 to 75": 16, "75 to 100": 16, "100 to 125": 14, "125 to 150": 10, "150 to 175": 8, "175 to 200": 7, "200 to 225": 6, "over 225": 5}, "percent_of_heat_by_branch": {"1": 23, "2": 22, "3": 26, "4": 4, "5": 5, "6": 4, "7 to 12": 16}, "modes_that_carry_the_most_heat": [{"branch": 3, "at": "q = (0, 0, 1/7)", "equivalent_wavevectors": 2, "frequency_cm-1": 30, "speed_km_per_s": 5.0, "lifetime_ps": 16, "percent_of_heat": 1.2}, {"branch": 3, "at": "q = (0, 1/15, 1/7)", "equivalent_wavevectors": 4, "frequency_cm-1": 38, "speed_km_per_s": 4.5, "lifetime_ps": 10, "percent_of_heat": 1.1}, {"branch": 3, "at": "q = (0, 1/15, 0)", "equivalent_wavevectors": 2, "frequency_cm-1": 29, "speed_km_per_s": 5.1, "lifetime_ps": 15, "percent_of_heat": 1.1}, {"branch": 3, "at": "q = (1/17, 1/15, 1/7)", "equivalent_wavevectors": 8, "frequency_cm-1": 54, "speed_km_per_s": 5.3, "lifetime_ps": 4.0, "percent_of_heat": 1.0}, {"branch": 3, "at": "q = (1/17, 1/15, 0)", "equivalent_wavevectors": 4, "frequency_cm-1": 46, "speed_km_per_s": 5.6, "lifetime_ps": 6.2, "percent_of_heat": 0.9}, {"branch": 3, "at": "q = (1/17, 0, 0)", "equivalent_wavevectors": 2, "frequency_cm-1": 25, "speed_km_per_s": 4.2, "lifetime_ps": 17, "percent_of_heat": 0.9}, {"branch": 1, "at": "q = (0, 1/15, 1/7)", "equivalent_wavevectors": 4, "frequency_cm-1": 27, "speed_km_per_s": 3.3, "lifetime_ps": 12, "percent_of_heat": 0.6}, {"branch": 2, "at": "q = (1/17, 1/15, 1/7)", "equivalent_wavevectors": 8, "frequency_cm-1": 34, "speed_km_per_s": 3.3, "lifetime_ps": 6.4, "percent_of_heat": 0.6}], "heat_capacity_weighted_anharmonic_linewidth_percent_of_frequency": 3.8, "cubic_forces_at_classical_thermal_displacements_percent_of_harmonic": 23, "four_phonon_percent_of_heat_carrying_phonons_scattering": 11, "tunnelling_percent_of_conductivity": 11}, "structure": {"cell": {"a": 3.331, "b": 3.972, "c": 7.922}, "sites": [["Mn", "2a", 0, 0, 0], ["Mn", "2b", 0, 0.5, 0.2505], ["Co", "2a", 0, 0, 0.5023], ["Ge", "2b", 0, 0.5, 0.7566]], "relaxed_in": "r²SCAN", "starting_structure": "a calculated one from the Materials Project"}, "ground_state": {"method": "r²SCAN", "program": "dft", "energy_above_hull_meV_per_atom": 92, "magnetic_order": "antiferromagnetic"}, "notes_on_the_results": {"notes": ["The conductivity would be 13% higher without four-phonon scattering, and 3% lower in the relaxation-time approximation.", "Our own correction for the longest sound waves, which phono3py's mesh samples poorly, gives 4% of the conductivity.", "A separate calculation of its harmonic spectrum, by frozen waves, found no imaginary mode at its own wavevectors.", "The remaining notes are on the crystal's structure and ground state.", "The crystal's relaxation began in space group F-43m with 4 atoms in the primitive cell, and didn't keep that symmetry.", "Against the structure on which the magnetic orders were first compared, the lowest one's relaxation strains the crystal by up to 28.0%."]}, "run_times": {"this_property": ["Drawing of randomly displaced supercells: 2 s on 4 vCPUs (AMD EPYC).", "r²SCAN single point, 144 runs (spin-polarised): from 23 s (24 atoms, 60 k-points) to 2.7 min (40 atoms, 80 k-points) on 16 vCPUs, summing to 2.3 h.", "phono3py and FourPhonon, phonon Boltzmann transport with three-phonon scattering and randomly sampled four-phonon processes, after a fit of force constants to given forces (4 atoms, 3,570 three-phonon q-points): 6.7 min on 16 vCPUs (AMD EPYC).", "Together these used 39 vCPU-hours."]}}